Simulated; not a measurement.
{"property": "capture of carriers at a defect's level", "host": "α-Al₂O₃", "formula": "Al2O3", "space_group": "R-3c", "defect": "Ge on a site of Al next to Zr on a site of Al", "symbol": "Ge_Al–Zr_Al", "level": "(-2/-3)", "method": "Every value is calculated by DFT, and not measured, in our plane-wave PAW DFT code. Each is under its method's name: the screened hybrid HSE06; DD-r²SCAN, which is r²SCAN with a share of 1/ε∞ = 0.322 of unscreened exact exchange; the middle-range hybrid HISS; or plain r²SCAN, whose gap is too narrow. The cell has 190 sites, on r²SCAN's lattice, with one mean-value k-point and smooth cutoffs centred on 510 eV (HSE06 and HISS) and 540 eV (DD-r²SCAN and r²SCAN). Each charge's start came from a search of many sites, shapes and spins in r²SCAN and HSE06, on an earlier build. HSE06 relaxed those starts. To find two states that a downhill path joins, one charge's structure is then given the other charge and relaxed. Each method relaxed both states at those spins, and followed each along the line through the minima, with closed shells kept unpolarised. Lower electronic states were searched for at both minima's structures, and not at the other points. The points take a looser SCF tolerance than the default, which moved a test's energy by under 0.2 meV. Where the carrier leaves its orbital on the defect, the difference of the two curves is extended as a straight line. Levels have Kumagai and Oba's correction (Phys. Rev. B 89, 195205), and count from that method's own band edges. The ions beyond the cell are added, as a second vibration that a point charge displaces, to the relaxation energies, Huang–Rhys factors, light, barriers and cross-sections. Cross-sections follow Alkauskas, Yan and Van de Walle (Phys. Rev. B 90, 075202), on each method's anharmonic curves. All take HSE06's electron–phonon coupling with the bands within 26 meV of the edge, uncorrected for the cell's charge, and a point charge's Sommerfeld factor at HSE06's harmonic mean mass. That analysis is by our own code. There is no spin–orbit coupling, dispersion term, vibrational entropy or narrowing of the gap by vibrations.", "lab_check": {"result": "This kind missed most of the marks that were set before it was compared with measurements. Only its levels passed. The figures are HSE06's, mostly for Si, Ge and GaN, and no gate oxide or silicon nitride was checked.", "levels": "Passed in HSE06 and DD-r²SCAN, and missed in the other two. 55 of 57 were found, and missed by 0.13 eV on average (10% of the gap), and by up to 0.67. DD-r²SCAN's missed by 0.13, HISS's by 0.18 and r²SCAN's by 0.28. Differences within a host missed by 0.14 eV, which is 90% of their mean size, though those over 0.2 eV had the right sign in 93% of pairs. The only three in oxides (Ga₂O₃ and ZnO) were all about 0.4 eV too shallow (34 to 71% of their depth). HSE06's gaps of GaN and AlN are 8% too narrow, and the other hybrids' 5 to 16% too wide. Oxides' gaps may be further off.", "relaxation_energies": "Missed. 20 were too large by 0.17 eV on average (53% of the measured mean), as an offset and not a factor, and the other hybrids' were larger still. In GaN about 0.07 eV of that comes from how the measured ones are defined. Changes within a host were good to 28%, and those over 0.1 eV had the right sign in 96% of pairs. Ten phonon energies were 37% too low, largely as they leave out the ions beyond the cell.", "light": "Missed. All 16 energies were too low, by 0.45 eV on average (17%; DD-r²SCAN's missed by 12% and HISS's by 11%) and by up to 1.3 in ZnO, though changes over 0.2 eV within a host all had the right sign. Ten widths in GaN were within 11% on average, but their order was unreliable.", "cross_sections": "Missed badly. 30 of 44 got a value. The 16 that release under three times their relaxation energy were off by a median factor of 10, and by up to 10⁵. The other 14 were off by a median factor of about 6,000, and by up to 10¹⁰ or more, nearly all too low, as were all 7 at attractive centres.", "barriers": "Missed. The cross-sections' own had a value for only 11, which missed by 0.02 eV on average, or as much as their size. Of the 16 classical barriers on the curves, 8 were under 0.1 eV, and the rest were 0.12 to 2.3 eV. So a high barrier or a small cross-section here doesn't show that the real capture is slow."}, "known_error": "A random sample, of 69 levels of 25 defects, was repeated in HSE06 in a cell about twice as large, at one k-point. In gaps over 2 eV the levels moved by 0.3% of the gap on average, the relaxation energies by 1.5% of their mean and the barriers by 5% of theirs. In narrower gaps those were 1.3%, 7% and 27%, the last mostly in a few cases. Cross-sections typically moved under twofold, but at worst by over 10⁵ (in Ge). By the later, fuller set of those repeats, about one in nine distances between the minima, and one in seven Huang–Rhys factors, moved by 10% or more. Searching 26 crossings in all coordinates changed their barriers by about 20% of their mean, and lowered 5 by over 0.1 eV. In a small cell, VASP's HSE06 repeated 172 sums of the two relaxation energies to 0.3% of their mean in the wider gaps, and to 0.5% in the narrower. In one more it ended in another electronic state, and was 55% higher. A barrier that rests on an extended curve is rough. Searching 61 defects again, with three times the random moves, found a lower state at 7 of their 183 stable charges (4%).", "definitions": "Q is the mass-weighted distance along the straight line from the higher charge's minimum (x = 0) to the lower's (x = 1). A charge's relaxation energy is its energy at the other's structure above its own minimum. Its phonon energy is from the cell's curvature along Q about that minimum, and its Huang–Rhys factor counts the phonons in its relaxation. A barrier on the curves is the least classical energy at which the two states meet, with the carrier at its band's edge. Tunnelling or a crossing off the line can make a real activation energy far lower, and a repulsive centre's field adds to it. Marcus's is (released − λ)²/4λ, for the mean relaxation energy λ, where the two are within twofold. A capture is inverted if it releases more than the final charge's relaxation energy. Light's energies are vertical ones, between the level and that band's edge. They're given where they lie in the gap and both charges keep the carrier on the defect, and don't show that it glows. A width is at half height, for a Gaussian. It takes one vibration along the line for all those in the cell, and so is narrower than they would give wherever soft and stiff ones both take part. A cross-section is for direct capture by many phonons alone, into one final structure, and is the coefficient over √(3kT/m), with the density-of-states mass. It leaves out capture through excited or hydrogen-like states, other vibrations, Auger capture and light, so a real one can be far larger. The carrier is taken to be in its band, though many oxides trap holes by themselves. A host's atom between the sites, with an empty site beside it, has sometimes just swung aside by about 1 Å, with its bonds whole. A small v is a vacancy.", "notes_with_values_in_HSE06_unless_they_name_another_method": ["Some of these results are doubtful; see the notes after them."], "band_gap_eV": {"HSE06": 8.11, "DD-r²SCAN": 10.15, "HISS": 9.45, "r²SCAN": 7.15}, "level_above_valence_band_eV": {"HSE06": 7.63, "DD-r²SCAN": 8.63, "HISS": 8.24, "r²SCAN": 6.88}, "distance_between_the_minima_u½Å": {"HSE06": 2.39, "DD-r²SCAN": 2.5, "HISS": 2.49, "r²SCAN": 2.35}, "longest_move_of_an_atom_Å": {"HSE06": 0.24, "DD-r²SCAN": 0.26, "HISS": 0.25, "r²SCAN": 0.23}, "part_of_each_relaxation_energy_from_ions_beyond_the_cell_eV": 0.39, "states": [{"charge": -2, "net_spin_μB": 0, "structure_in_HSE06": "One Ge lies 0.96 Å from a 6-fold site of Al, with 3 O at 2.01 to 2.06 Å and 1 Al at 2.56 Å. One Zr lies 0.41 Å from a 6-fold site of Al, with 7 O at 1.91 to 2.86 Å. Those two atoms are 2.64 Å apart.", "relaxation_energy_eV": {"HSE06": 1.12, "DD-r²SCAN": 1.15, "HISS": 1.14, "r²SCAN": 1.14}, "phonon_energy_meV": {"HSE06": 34, "DD-r²SCAN": 33, "HISS": 33, "r²SCAN": 35}, "Huang_Rhys_factor": {"HSE06": 25.0, "DD-r²SCAN": 27.0, "HISS": 26.0, "r²SCAN": 25.0}}, {"charge": -3, "net_spin_μB": 1, "structure_in_HSE06": "One Ge lies 0.83 Å from a 6-fold site of Al, with 3 O at 2.05 to 2.10 Å, 1 Al at 2.46 Å and 1 Zr at 2.57 Å. One Zr lies 0.37 Å from a 6-fold site of Al, with 6 O at 1.93 to 2.40 Å. Those two atoms are 2.57 Å apart.", "relaxation_energy_eV": {"HSE06": 1.1, "DD-r²SCAN": 1.15, "HISS": 1.14, "r²SCAN": 1.09}, "phonon_energy_meV": {"HSE06": 32, "DD-r²SCAN": 32, "HISS": 32, "r²SCAN": 32}, "Huang_Rhys_factor": {"HSE06": 26.0, "DD-r²SCAN": 28.0, "HISS": 27.0, "r²SCAN": 25.0}}], "electron_capture": {"reaction": "Ge_Al–Zr_Al(-2) + e⁻ → Ge_Al–Zr_Al(-3)", "centre": "repulsive", "energy_released_eV": {"HSE06": 0.48, "DD-r²SCAN": 1.52, "HISS": 1.2, "r²SCAN": 0.27}, "barrier_on_the_curves_eV": {"HSE06": 0.09, "DD-r²SCAN": 0.03, "HISS": 0.0}, "Marcus's_barrier_eV": {"HSE06": 0.09, "DD-r²SCAN": 0.03, "HISS": 0.0, "r²SCAN": 0.16}, "emitted_light_eV": {"DD-r²SCAN": 0.37, "HISS": 0.06}, "absorbed_light_that_frees_the_carrier_eV": {"HSE06": 1.6, "DD-r²SCAN": 2.67, "HISS": 2.35, "r²SCAN": 1.41}, "direct_multiphonon_cross_section_at_300_K_cm²": {"HSE06": 1.1e-20, "DD-r²SCAN": 1.2e-19, "HISS": 2.3e-19, "r²SCAN": 6.8e-22}, "its_range_among_the_hybrids_in_decades": 1.3, "in_HSE06": {"coupling_eV_per_u½Å": 0.012, "coupling_taken_at": "Ge_Al–Zr_Al(-3)", "Sommerfeld_factor_at_300_K": 0.00023, "coefficient_at_300_K_cm³_per_s": 2.1e-13, "cross_section_cm²": {"150 K": 4.7e-22, "450 K": 5.3e-20}, "its_activation_energy_near_300_K_eV": 0.11}}, "hole_capture": {"reaction": "Ge_Al–Zr_Al(-3) + h⁺ → Ge_Al–Zr_Al(-2)", "centre": "attractive", "energy_released_eV": {"HSE06": 7.63, "DD-r²SCAN": 8.63, "HISS": 8.24, "r²SCAN": 6.88}, "barrier_on_the_curves_eV": {"HSE06": "over 2.5", "DD-r²SCAN": "over 2.5", "HISS": "over 2.5", "r²SCAN": "over 2.5"}, "Marcus's_barrier_eV": {"HSE06": "over 2.5", "DD-r²SCAN": "over 2.5", "HISS": "over 2.5", "r²SCAN": "over 2.5"}, "emitted_light_eV": {"HSE06": 6.51, "DD-r²SCAN": 7.48, "HISS": 7.1, "r²SCAN": 5.74}, "its_width_at_0_K_eV": {"HSE06": 0.6, "DD-r²SCAN": 0.6, "HISS": 0.6, "r²SCAN": 0.61}, "absorbed_light_that_frees_the_carrier_eV": {"DD-r²SCAN": 9.78, "HISS": 9.39}, "doubts_on_the_cross_section": "In HSE06 the capture releases over three times its relaxation energy, where one vibration gives far too little, and other routes usually take over. An attractive centre often captures much faster through its hydrogen-like states.", "direct_multiphonon_cross_section_at_300_K_cm²": {"HSE06": "under 1e-24", "DD-r²SCAN": "under 1e-24", "HISS": "under 1e-24", "r²SCAN": "under 1e-24"}, "in_HSE06": {"coupling_eV_per_u½Å": 0.034, "coupling_taken_at": "Ge_Al–Zr_Al(-2)", "Sommerfeld_factor_at_300_K": 46.0}}, "agreement_between_methods": {"the_level_lies": {"in the gap's upper half": "HSE06, DD-r²SCAN, HISS and r²SCAN"}, "the_lower_barrier_on_the_curves_is": {"the electron's": "HSE06, DD-r²SCAN, HISS and r²SCAN"}, "the_electron's_capture_is": {"not inverted": "HSE06 and r²SCAN", "inverted": "DD-r²SCAN and HISS"}, "the_hole's_capture_is": {"inverted": "HSE06, DD-r²SCAN, HISS and r²SCAN"}, "range_of_λ_among_the_hybrids_as_percent_of_its_mean": 4}, "atoms_in_HSE06": {"orbital_that_takes_the_carrier": "By Löwdin's projections at x = 0.5 and one k-point, which can make like atoms differ, it has 67% on Zr1 (mostly d) and 13% on Ge1 (mostly p), and 0% on the half of the atoms that is furthest from the defect.", "bonds_and_near_distances_that_change_most_Å_from_-2_to_-3": ["O9–Zr1 2.855 → 3.118", "O10–Al1 2.219 → 2.454", "Al1–O11 2.220 → 2.450", "Al1–O12 2.184 → 2.413", "O4–Ge1 2.022 → 2.098", "O5–Zr1 2.062 → 2.135"], "columns": "atom | place at x = 0, in Å from the defect's middle | move to x = 1, in Å | moments at x = 0 and 1, in μB | Bader charges likewise", "nearest_atoms": ["Ge1 | 0.94 0.59 0.72 | -0.01 -0.05 -0.14 | 0.00 0.12 | 0.41 0.15", "Zr1 | -0.94 -0.59 -0.72 | -0.07 0.04 0.01 | 0.00 0.57 | 2.41 2.08", "O1 | -0.45 0.80 -1.94 | 0.01 0.02 -0.01 | 0.00 0.01 | -1.56 -1.59", "O2 | 0.18 2.45 0.64 | 0.00 0.00 -0.01 | 0.00 0.01 | -1.67 -1.68", "O3 | 0.04 -1.26 0.90 | -0.04 -0.01 0.04 | 0.00 0.04 | -1.58 -1.61", "O4 | 2.95 0.49 0.59 | 0.07 0.00 0.01 | 0.00 0.02 | -1.65 -1.67", "O5 | -0.49 -2.41 -1.58 | 0.03 -0.02 0.02 | 0.00 0.03 | -1.64 -1.67", "O6 | -2.07 0.55 0.68 | -0.09 0.02 0.06 | 0.00 0.04 | -1.64 -1.67", "O7 | -3.00 -0.59 -1.58 | -0.07 0.00 -0.01 | 0.00 0.02 | -1.67 -1.68", "O8 | -2.12 -2.11 0.69 | -0.03 -0.01 0.01 | 0.00 0.00 | -1.68 -1.69", "Al1 | 1.09 0.59 3.28 | 0.00 -0.01 -0.24 | 0.00 0.00 | 2.54 2.50", "O9 | 1.76 -0.73 -1.66 | 0.15 0.00 -0.12 | 0.00 0.03 | -1.69 -1.72", "O10 | 0.34 1.89 4.92 | -0.02 0.02 0.04 | 0.00 0.00 | -1.72 -1.72", "O11 | 0.33 -0.66 4.95 | -0.01 -0.02 0.04 | 0.00 0.00 | -1.72 -1.72", "O12 | 2.54 0.60 4.91 | 0.02 0.00 0.03 | 0.00 0.00 | -1.72 -1.72"]}, "curves_in_HSE06": {"columns": "x | Q in u½Å | the cell's energy in eV above its own minimum, of Ge_Al–Zr_Al(-2) | of Ge_Al–Zr_Al(-3). Brackets mark a point that the curve leaves out, as one charge's electrons are changing their state there or before it, and a dash one that wasn't obtained.", "points": ["-1.65 | -3.94 | 2.628 | –", "-1.25 | -2.98 | 1.423 | –", "-0.85 | -2.02 | 0.619 | (2.234)", "-0.43 | -1.03 | 0.152 | 1.448", "0.00 | 0.00 | 0.000 | 0.701", "0.25 | 0.60 | 0.048 | 0.392", "0.50 | 1.19 | 0.189 | 0.173", "0.75 | 1.79 | 0.417 | 0.043", "1.00 | 2.39 | 0.728 | 0.000", "1.45 | 3.46 | 1.489 | 0.139", "1.94 | 4.62 | 2.595 | 0.601", "2.43 | 5.79 | 4.014 | 1.404", "2.94 | 7.01 | 5.810 | 2.606"]}, "host_crystal": {"primitive_cell_Å": ["-4.7596 0.0000 0.0000", "2.3798 -4.1219 0.0000", "-2.3798 1.3740 4.3321"], "supercell_matrix": [[-2, -3, -1], [0, 2, -1], [3, 0, -1]], "nearest_image_Å": 12.7, "means_over_directions_in_r²SCAN": {"optical_permittivity": 3.1, "static_permittivity": 10.1, "mean_longitudinal_optical_phonon_meV": 108}, "masses_of_one_band_and_valley_in_HSE06": {"electron": {"density_of_states": 0.38, "harmonic_mean": 0.38}, "hole": {"density_of_states": 2.1, "harmonic_mean": 0.9}}}, "notes_on_the_results": {"notes_with_values_in_HSE06_unless_they_name_another_method": ["This Ge_Al–Zr_Al(-2) lies 0.27 eV above the lowest that was found at that charge, and so is metastable. The level between the two charges' lowest states is at 7.90 eV from the valence band's edge.", "The search for starts, in HSE06 or r²SCAN, met a state well under its own lowest Ge_Al–Zr_Al(-3), at this charge or another, in which the host had rearranged further or another defect had formed. That state wasn't taken as a start."]}, "run_times": ["HSE06 relaxation and search for lower electronic states in our DFT code, 4 runs (190 atoms): 21 to 44 s each on one H100.", "HSE06 in our DFT code: both charges' relaxations, the points of both curves, and the searches for lower electronic states (190 atoms): 171 s on one H100.", "HSE06 relaxation of the perfect supercell, and band edges in the primitive cell, in our DFT code (190 atoms): 22 s on one H200.", "HSE06 electron–phonon couplings with the band edges in our DFT code (190 atoms): 108 s on one H100.", "DD-r²SCAN in our DFT code: both charges' relaxations, the points of both curves, and the searches for lower electronic states (190 atoms): 288 s on one H100.", "DD-r²SCAN relaxation of the perfect supercell, and band edges in the primitive cell, in our DFT code (190 atoms): 14 s on one H200.", "HISS in our DFT code: both charges' relaxations, the points of both curves, and the searches for lower electronic states (190 atoms): 258 s on one H100.", "HISS relaxation of the perfect supercell, and band edges in the primitive cell, in our DFT code (190 atoms): 28 s on one H200.", "r²SCAN in our DFT code: both charges' relaxations, the points of both curves, and the searches for lower electronic states (190 atoms): 840 s on 32 vCPUs (AMD EPYC 9755).", "r²SCAN relaxation of the perfect supercell, and band edges in the primitive cell, in our DFT code (190 atoms): 12 s on 32 vCPUs (AMD EPYC)."]}